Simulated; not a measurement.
{"fragment": "BHCl", "formula": "BHCl", "face": "Rh(100)", "about": "Part of a network of reactions for the thermal atomic layer deposition of Rh on itself. The slab was cut from the crystal at rev-vdW-DF2's lattice (a = 3.811 Å), and is 7.6 Å thick, with its lowest 60% of atoms held. In rev-vdW-DF2 its surface energy is 14% above that of the lowest face that was tried, (111). In rev-vdW-DF2's tests of this slab with Cl, CO and an adatom, a finer k-mesh than the energies' moved an energy of adsorption by up to 0.01 eV (0.6%), a wider cell (where the site was the same) by 0.007 eV (0.4%), and more held layers by 0.02 eV (1.1%), where the percentages are of those energies' mean size.", "method": "Plane-wave PAW DFT. rev-vdW-DF2 made the structures and vibrations, from starts that learned potentials proposed, and r²SCAN+rVV10, optB88-vdW and RPBE are single points on those structures. optB88-vdW is close kin to rev-vdW-DF2, so their agreement shows little, and RPBE has no dispersion, so it binds large fragments too weakly. A star marks what is adsorbed. Each fragment is alone in its cell on a clean face, where a film that grows is crowded and rough. Energies are electronic, with no zero-point energy unless they say so. The slab is Rh80, with its lowest 48 atoms held, in a cell of 1.16 nm² by 22.5 Å, with a dipole correction. Its k-mesh is 2×2 shifted for structures and 3×3 for energies, which are extrapolated from a Gaussian smearing of 0.2 eV. Each energy had a search for lower electronic states. rev-vdW-DF2's also tested for a magnet, and the other methods have spin only where it found one. Free molecules and solids were relaxed in rev-vdW-DF2 too, in cells and meshes of their own, and each method has one cutoff for them and the slab. Atoms count as bonded within 1.22 times the sum of their covalent radii plus 0.1 Å, and hollows of different stacking aren't told apart. Wavenumbers are with the slab held still, so by the reduced mass the stretch of a bond to one of its atoms is too low, by up to about half where that atom is much the lighter.", "search": "The learned potential PET-MAD relaxed 40 starts, which were made by docking it at random sites. It then tried 16 changes to the lowest. Another learned potential relaxed 96 more starts. DFT relaxed 3 of the proposed structures.", "known_errors": ["Against 9 binding energies of H, O and small molecules on Ru, Rh and Ir, derived from measurements, the mean absolute error was 0.33 eV (29% of the mean size) in rev-vdW-DF2, 0.49 (43%) in r²SCAN+rVV10, 0.33 (29%) in optB88-vdW and 0.29 (25%) in RPBE. In rev-vdW-DF2, all of them were too strong. RPBE's error is mostly that of NH₃ and two alkanes, which it binds too weakly or not at all. In rev-vdW-DF2, 7 differences between them of over 0.2 eV (0.61 on average) were 25% off, and 100% had the right sign. So rev-vdW-DF2 missed our pass mark (0.2 eV and 25%, with differences under 50% off and 85% right in sign). Trends between faces are barely tested. No measured case had a halogen, a precursor or a large ligand, or was on Mo or a compound.", "A random 75 early fragments were searched again, about three times as hard and from another seed. In rev-vdW-DF2 that found a state over 0.1 eV lower (3% of a mean formation energy) in 6 of them, by at most 0.8 eV. The larger ones among them had had about 50 to 65 starts on PET-MAD, where later ones have 112."], "first_starts_that_became_something_else_on_PET-MAD": {"BCl* + H*": 18, "B* + Cl* + H*": 6, "BH* + Cl*": 3}, "formation_energy_eV": {"reaction": "BH3(g) + HCl(g) → BHCl* + 1.5 H2(g)", "rev-vdW-DF2": -2.76, "r²SCAN+rVV10": -3.01, "optB88-vdW": -2.67, "RPBE": -1.89, "range": "1.12 eV, 43% of their mean size (0.34 eV without RPBE)", "signs": "agree"}, "in_rev-vdW-DF2": {"bonded": "B to 2 Rh; Cl to 2 Rh", "bonds_to_the_slab_Å": {"B1–Rh(s)": [2.09, 2.09], "Cl3–Rh(s)": [2.46, 2.46]}, "own_bonds_Å": {"B1–H2": 1.21, "B1–Cl3": 1.99}, "bader_charge_e": -0.04, "bader_charges_e": {"B1": 1.0, "H2": -0.55, "Cl3": -0.49}, "work_function_eV": {"clean": 5.37, "with_it": 5.31}, "d_band_centre_of_the_bonded_atoms_when_clean_eV": -1.69, "largest_move_of_a_slab_atom_Å": 0.09, "wavenumbers_cm-1": "107 136 187 301 308 490 508 834 2516", "structure_Å": "B1 0.00 0.00 1.62; H2 0.00 -0.57 2.68; Cl3 0.00 1.94 2.04; Rh(s) -1.32 -0.39 0.05; Rh(s) 1.32 -0.39 0.05; Rh(s) -1.41 2.31 0.06; Rh(s) 1.41 2.31 0.06"}, "doubts": ["Some of these results are doubtful; see the notes after them."], "notes_on_the_results": {"doubts": ["In DFT 2 of its 3 starts didn't stay whole, and the lowest of those became BCl* + H*, so this minimum may be a high and short-lived one, whose energy is no guide to how strongly the face binds it."]}, "run_times": ["a search for a fragment's poses with the learned potential PET-MAD (83 atoms): 322 s on 16 vCPUs (Intel Xeon).", "relaxations with a learned potential, and not DFT (83 atoms): 11 s on one shared H100.", "rev-vdW-DF2 relaxation of a slab, 4 runs (80 to 83 atoms): 67 to 236 s each on 16 vCPUs (AMD EPYC, Intel Xeon).", "rev-vdW-DF2 single point on a slab, with a search for lower electronic states, 3 runs (80 to 83 atoms): 26 to 531 s each on 16 vCPUs (AMD EPYC).", "r²SCAN+rVV10 single point on a slab, with a search for lower electronic states, 2 runs (80 to 83 atoms): 233 to 309 s each on 16 vCPUs (AMD EPYC, Intel Xeon).", "optB88-vdW single point on a slab, with a search for lower electronic states, 2 runs (80 to 83 atoms): 98 to 105 s each on 16 vCPUs (Intel Xeon).", "RPBE single point on a slab, with a search for lower electronic states, 2 runs (80 to 83 atoms): 40 to 41 s each on 16 vCPUs (AMD EPYC, Intel Xeon).", "rev-vdW-DF2 force constants of an adsorbate by finite differences in the DFT code (83 atoms): 495 s on 16 vCPUs (AMD EPYC)."]}